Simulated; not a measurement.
{"formula": "CuScS2", "space_group": "P3m1", "property": "point defect", "of": {"defect": "Cu on Sc's site"}, "method": {"name": "r²SCAN supercell at one k-point, searched from several starting structures in PBEsol, corrected for its size, and set against HSE06's band edges", "program": "VASP 6.6.1, with our DFT code for the band edges and the permittivity, and pydefect 0.10.1 for the correction", "known_error": "This sort of defect wasn't checked systematically, but donors' levels deeper than 0.1 eV were 0.4 eV from measured ones on average, and anion vacancies' 0.6 eV, and localised holes were up to 0.8 eV too deep; formation energies were 0.5 eV off for Schottky and Frenkel pairs, nearly all in halides, and a like calculation of neutral oxygen vacancies was 0.8 eV off."}, "notes": ["Charges from 0 to −4 were calculated, in a supercell of 48 atoms whose images lie 9.6 Å apart. There, at one mean-value k-point, away from Γ, VASP relaxed 13 defect structures with PBEsol, and then, with r²SCAN, the best at each charge that the defect held. A relaxation stops, often at its first step in the second functional, once it is predicted to gain under 4 meV more in the first or 8 meV in the second, and that gain is counted. One that runs out of steps may have up to 50 meV left. The size correction (after Kumagai and Oba) uses a static permittivity of 12 to 21 by axis.", "Where Cu has a partly filled d or f shell, its levels are less sure, since r²SCAN misplaces such a shell.", "Only the nearest neighbours are listed, so longer bonds may be left out.", "The remaining notes are on the crystal's structure and ground state.", "r²SCAN puts Cu's and Ag's filled d levels too high, so such a compound's gap is typically 0.6 to 1.1 eV too narrow, and can close."], "caution": "Some of these results are doubtful; see the notes after them.", "values": {"host_band_gap_eV": 1.89, "stable_charges": [0, -1, -2], "further_charges_may_be_stable": true, "transition_levels": [{"charges": "0/-1", "above_valence_band_eV": null, "below_conduction_band_eV": null}, {"charges": "-1/-2", "above_valence_band_eV": 0.35, "below_conduction_band_eV": 1.54}], "formation_energy_with_fermi_level_at_valence_band_top_eV": {"0": null, "-1": 1.46, "-2": 1.81}, "formation_energy_with_fermi_level_in_mid_gap_eV": -0.08, "growth_for_these_energies": {"favours_the_defect": "most", "chemical_potentials_from_elements_at_0_K_eV": {"Cu": -0.2, "Sc": -5.03}, "in_equilibrium_with": ["solid CuS from the Materials Project"]}, "opposite_growth": {"chemical_potentials_from_elements_at_0_K_eV": {"Cu": 0.0, "Sc": -4.05}, "in_equilibrium_with": ["elemental Cu", "solid Sc₂S₃ from the Materials Project"], "adds_to_formation_energy_eV": 0.78}, "unpaired_electrons": {"-1": 1, "-2": 0}}, "structure": {"cell": {"a": 3.735, "c": 5.997}, "sites": [["Cu", "1a", 0, 0, 0], ["Sc", "1b", "1/3", "2/3", 0.3989], ["S", "1a", 0, 0, 0.6232], ["S", "1c", "2/3", "1/3", 0.1401]], "relaxed_in": "r²SCAN", "starting_structure": "a measured one from the Crystallography Open Database"}, "ground_state": {"method": "r²SCAN", "program": "our DFT code", "energy_above_hull_meV_per_atom": 0, "magnetic_order": "none"}, "notes_on_the_results": {"notes": ["Aligned by the mean electrostatic potential, HSE06's valence-band top lies 0.55 eV below r²SCAN's, and its conduction-band bottom 0.23 eV above r²SCAN's, whose gap is 1.11 eV with the supercell's settings. Unless it is said below, a deep level stays put while those edges move, so its depth changes by that edge's shift.", "The level (0/−1) isn't given: a further hole may well be held like the one before it, but this method can't show how deeply. At the level (−1/−2) the hole is localised on a single Cu (one with 3 S neighbours), though it is at the point of spreading. Its energy is taken from the orbital that it empties, in the distorted cell with that orbital filled, since r²SCAN would spread it out, and moves with the valence-band top from r²SCAN to HSE06. In our tests holes that spread this far over their neighbours came out 0.2 to 0.3 eV too deep in a cell of the usual size. It isn't known whether the defect can turn positive.", "At a charge of −2, it has 3 S at 2.22 Å, where Sc had 6 S at 2.54 to 2.66 Å (of which 3 S are now 3.63 Å away), and lies 1.3 Å off the site. At a charge of −1 the defect has the localised hole. 48% of its orbital is on one Cu, with 7% on one S nearby. The Cu's 3 bonds to S, of 2.22 Å, change by between −0.03 and +0.05 Å. The Cu moves 0.24 Å out of the plane of those three.", "The following capture's numbers are only for information, and aren't settled, since the carrier is loosely trapped, and in GaN such a one's emission came out 0.8 eV too low. At a charge of −1 the defect can capture an electron from the conduction-band bottom, which frees 1.54 eV. The atoms then move, by 2.8 amu^½ Å in mass-weighted distance, and give 0.31 eV to phonons, so the emission peaks at 1.23 eV. Of that relaxation, 0.12 eV is the correction for the cell's size, mostly for the ions' polarisation beyond it. The motion and its forces are only those within the cell. By the forces that set off that motion, the phonons' mean energy is 29 meV, and so the Huang–Rhys factor is 10. That makes the band 0.22 eV wide at half its height in the cold, and 0.31 eV at 300 K. The two states' parabolas cross 1.2 eV up, which is the classical barrier to capture without light. Any error in HSE06's gap passes into these energies.", "These numbers aren't settled, and are only for information. With the Fermi level at the valence-band top, the formation energy came out at 1.42 eV or less at a charge of 0. A bound isn't a run's energy, but that of the next charge with a weakly bound carrier added.", "With the Fermi level less than 0.99 eV below the conduction-band bottom its energy is below zero, so it would form until it had pushed the Fermi level back."]}, "run_times": {"this_property": ["Our DFT code, r²SCAN single point (4 atoms, 144 k-points): 5 s on 4 vCPUs (AMD EPYC).", "Our DFT code, HSE06 single point with band energies (4 atoms, 243 k-points, bands at 2 k-points): 26 s on 16 vCPUs (AMD EPYC).", "Our DFT code, r²SCAN single point with band energies (4 atoms, 288 k-points, bands at 4 k-points): 6 s on 4 vCPUs (AMD EPYC).", "Our DFT code, r²SCAN DFPT Γ-point phonons, permittivity and Born charges with their ground state (4 atoms, 243 k-points, further k-points of its own for the field's response): 38 s on 4 vCPUs (AMD EPYC).", "pydefect, finite-size charge corrections, 14 runs: 2 to 3 s each on 4 vCPUs, summing to 36 s.", "Its runs, timed or not, include those on the perfect crystal, and any on an element, but not those behind its hull of competing phases."]}}